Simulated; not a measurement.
{"formula": "AgCuPuS3", "space_group": "P-1", "property": "Bader charges", "method": {"name": "r²SCAN, with Bader's analysis of the density", "program": "our DFT code", "known_error": "In our tests on over 100 crystals, our DFT code's and VASP's mean charges of an element differed by 0.01 e in the median, and by about 0.3 e at most, in perchlorates, where our DFT code's match a calculation with all the electrons."}, "notes": ["Sites are numbered by element in the order of the structure's list, and are given only where an element's atoms differ by 0.05 e or more.", "A Bader charge is not an oxidation state: in a salt it's usually smaller, and in an alloy it also counts how the atoms share the space.", "Our own script averages the atoms' charges, and gives any maximum of the density on a bond between two like atoms of a non-metal or metalloid to those atoms.", "Electrons between the atoms, as in an electride, count as an atom's unless the density has a maximum there.", "The values leave out spin–orbit coupling.", "The remaining notes are on the crystal's structure and ground state.", "The crystal's structure is within 0.1 Å of space group C2/m.", "A partly filled 5f shell has several states in r²SCAN, and a calculation can end in one that is up to 0.1 eV per atom above the lowest, with another gap and another ranking of the magnetic orders. An order of the 5f electrons can distort a crystal far more here than it really does: in our tests it strained a cubic one by 3.5%.", "r²SCAN puts the filled 5f levels of plutonium too high and the empty ones too low, which can close a gap, and then makes its magnetic order unreliable.", "r²SCAN can give a metal moments that are too large, or that the real one lacks, and can choose the wrong order."], "caution": "The crystal's structure or ground state is in some doubt; see the notes after the results.", "values": {"mean_charges_e": {"Ag": 0.44, "Cu": 0.55, "Pu": 1.87, "S": -0.95}, "charges_of_unlike_sites_e": {"S1": -0.98, "S2": -0.84, "S3": -1.04}, "mean_basin_volumes_Å3": {"Ag": 22.3, "Cu": 13.2, "Pu": 19.1, "S": 27.3}}, "structure": {"cell": {"a": 3.971, "b": 7.99, "c": 10.114, "alpha": 71.11, "beta": 78.74, "gamma": 75.69}, "sites": [["Ag", "2i", 0.0566, 0.2893, 0.1001], ["Cu", "2i", 0.2478, 0.422, 0.5826], ["Pu", "2i", 0.262, 0.8087, 0.167], ["S", "2i", 0.1247, 0.4344, 0.8178], ["S", "2i", 0.1685, 0.7201, 0.4436], ["S", "2i", 0.3509, 0.9259, 0.8713]], "relaxed_in": "r²SCAN", "starting_structure": "a calculated one from the Alexandria database"}, "ground_state": {"method": "r²SCAN", "program": "our DFT code", "energy_above_hull_meV_per_atom": 41, "magnetic_order": "ferromagnetic", "kind_of_order_is_decided_in_this_method": false}, "notes_on_the_results": {"notes": ["The basins leave out 6% of the cell, where the density is under 0.001 electrons per bohr³.", "The remaining notes are on the crystal's structure and ground state.", "The crystal's relaxation began in space group P2_1/m with 12 atoms in the primitive cell, and didn't keep that symmetry.", "The ground state's moments on plutonium are the spins alone, without the orbital moments that spin–orbit coupling brings. The real moments on plutonium, and their order, may be quite different, or they may vanish.", "The magnetic order is undecided, since an order that lay near or below parallel spins in rougher runs has no final run on this structure."]}, "run_times": {"this_property": ["Our DFT code, r²SCAN single point with Bader charges, with its SCF unconverged (24 atoms, 180 k-points, spin-polarised): 22 min on 16 vCPUs (Intel Xeon).", "Our DFT code, r²SCAN single point with Bader charges (24 atoms, 180 k-points, spin-polarised): 31 min on 32 vCPUs (Intel Xeon).", "Together these used 22 vCPU-hours."]}}